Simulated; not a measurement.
{"kind": "a ferroelectric domain wall's energy and its barrier to moving", "material": "HfO₂", "phase": "the polar orthorhombic phase (Pca2₁), with its long axis a, its polar and spacer layers of oxygen stacked along b, and its polar axis c. Its non-polar parent is taken as the cubic fluorite", "condition": "a bulk crystal strained across its polar axis, by 0% along a and +1.5% along b, with c relaxed, as in a film", "wall": "180° wall on (010), with the tetragonal pattern kept and the polar layers shifted by half a cell", "domains": "B is A under the operation (a,−b,−c) about a cation's site of the cubic fluorite. The tetragonal pattern is the oxygen columns' alternating shift along a.", "route": "As the wall moves, each oxygen stays within its own tetrahedron of cations.", "method": "Plane-wave PAW DFT at 0 K, with no applied field and no zero-point energy, in our DFT code, whose builds are named with the runs below. The main method is r²SCAN+rVV10, on whose forces the structures were relaxed. The periodic cell has 132 sites and two walls, and is 56 Å long. Its first two vectors are the single domain's, and its third was free, under that domain's own stress, so that the energies are enthalpies. The two domains were joined at a plane and relaxed, from 1 start. The learned potential PET-MAD then relaxed 15 shaken or shifted copies of one wall, and DFT tried 2 of the other forms that it found. The step is a climbing elastic band of 7 images, on which one wall moves by 5.09 Å to its next like place, everywhere at once. PET-MAD relaxed 6 starting paths, and DFT 2 of them, with steps that the potential proposed. For those starts and steps, a rough term for long-range electric fields was added to the potential. All that was done again in r²SCAN and PBEsol, each from its own relaxed crystal. The values in LDA and HSE06 are single points on the main method's structures, stretched to each one's own lattice, which tend to agree better than separate relaxations would. Our DFT code's energies are on a 4×4×1 k-mesh through Γ, where the relaxations had it shifted, at a cutoff of 540 eV (510 in HSE06). Its search for lower electronic states was on for each of those points, which were closed shells, without spin. A real wall moves far more easily, by small nuclei and with the help of heat.", "numerical_checks": "In a few early wurtzites and PbTiO₃, VASP's wall energies and barriers on the same structures lay within 3% of these. In 19 walls a search three times as wide changed no energy by over 0.1%, and lowered no barrier by over 3.4 mJ/m² (7%). In short cells of 17 wurtzites and PbTiO₃ the RPA's wall energies lay 3 to 14% over r²SCAN's, and its barriers within 9%. In AgI, CuI and CuBr its energies were 25 to 290% higher, and its barriers up to 41%. In nine fluorites its energies lay within 3%, but for the Pbca wall's, which were about 10 mJ/m² (35 to 71%) lower, and its barriers were up to 54% higher. In longer cells GaN's values moved by under 1%, and the energy and barrier of PbTiO₃'s 90° wall by 1.5 and 11%.", "series": ["The 180° wall on (010), with the tetragonal pattern kept and the polar layers shifted by half a cell, moving so that each oxygen stays within its own tetrahedron of cations, in bulk HfO₂ that is strained across its polar axis, changing the strain along b"], "lab_check": "No measured wall energy, barrier or binding energy was found for HfO₂ or ZrO₂, so these values are unchecked. Of the first twelve 180° walls calculated in Hf₀.₅Zr₀.₅O₂, the main method's lowest is the one that is locally Pbca, which is the one that has been imaged (PMC8814215). That is a weak test, since earlier calculations agree. A preprint's line scans find more La at two of HfO₂'s walls than in the domains (arXiv:2603.15041), and our mark, set beforehand, was that La paired with a vacancy binds by over 0.05 eV at more than half of the walls. It does so at four of the six that were calculated, one of them by only 0.07 eV, and the other two give no binding, since the vacancy hops. That too is weak, as it tests only a sign, and our rule for telling a hop was settled after those runs.", "wall_energy_mJ_per_m2": {"r²SCAN+rVV10": 370.4, "r²SCAN": 344.5, "PBEsol": 343.2, "LDA": 373.5, "HSE06": 326.3}, "barrier_to_one_step_mJ_per_m2": {"r²SCAN+rVV10": 67.5, "r²SCAN": 38.4, "PBEsol": 65.0, "LDA": 109.4, "HSE06": 23.9}, "agreement": "The methods agree on the sign of the wall's energy, and span 13% of the largest value. The methods agree on the sign of the barrier, and span 78% of the largest value.", "frame": "The wall lies in the xy plane, with the domain A above it and B below, and a step moves it upwards, so that B grows. From the non-polar parent, A's cations are shifted against its anions towards +x, and B's towards −x, and at a 90° wall both towards +z as well. A row is a line of atoms along x.", "in_r²SCAN+rVV10": {"single_domain": {"lattice_Å": {"a": 5.231, "b": 5.093, "c": 5.019}, "tensile_stress_GPa": {"a": 1.7, "b": 5.7, "c": 0.0}, "change_of_polarisation_as_the_wall_passes_by_Berry_phases_µC_per_cm2": 103.8}, "expansion_across_the_wall_pm": 7, "offset_of_A's_cation_lattice_from_B's_along_x_and_y_pm": [-7, 0], "rows_across_the_wall": {"columns": "element, height above the wall (Å), shift along x (Å) from the middle of its four cations in the cubic parent", "rows": ["O -8.9 0.550", "O -8.9 0.554", "O -6.4 0.009", "O -6.4 0.008", "O -3.8 0.466", "O -3.8 0.505", "O -1.3 0.042", "O -1.3 -0.049", "O 1.3 -0.041", "O 1.3 0.049", "O 3.8 -0.466", "O 3.8 -0.505", "O 6.4 -0.008", "O 6.4 -0.008", "O 8.9 -0.550", "O 8.9 -0.555"]}, "bonds_and_charges": {"about": "An ion's neighbours are the counter-ions within 1.27 times the mean of its three shortest bonds.", "in_a_domain": {"Hf": {"ions_by_number_of_neighbours": {"7": 4}, "shortest_mean_longest_bond_Å": [2.041, 2.15, 2.24], "least_and_most_Bader_charge": [2.74, 2.74]}, "O": {"least_and_most_Bader_charge": [-1.37, -1.36]}}, "within_2.9_Å_of_the_wall": {"Hf": {"ions_by_number_of_neighbours": {"7": 4, "8": 2}, "shortest_mean_longest_bond_Å": [2.035, 2.184, 2.388], "least_and_most_Bader_charge": [2.74, 2.74]}, "O": {"least_and_most_Bader_charge": [-1.38, -1.36]}}, "the_same_at_the_top_of_the_step": {"O": {"least_and_most_Bader_charge": [-1.38, -1.35]}, "Hf": {"ions_by_number_of_neighbours": {"6": 2, "7": 2}, "shortest_mean_longest_bond_Å": [2.018, 2.129, 2.31], "least_and_most_Bader_charge": [2.74, 2.74]}}}, "step": {"wall's_area_in_the_cell_Å2": 26.3, "images'_energies_meV": [0, 20, 73, 110, 107, 111, 77, 21, 0], "share_of_the_step's_dipole_by_formal_charges": [0.0, 0.09, 0.21, 0.35, 0.5, 0.64, 0.79, 0.91, 1.0], "furthest_move": "O, by 0.77 Å", "order": "The cell's 4 moving rows go partly out of step.", "field_that_would_tilt_every_image_below_the_start_to_first_order_MV_per_cm": 4.1}}, "in_r²SCAN": {"lattice_Å": {"a": 5.246, "b": 5.105, "c": 5.034}, "tensile_stress_GPa": {"a": 1.6, "b": 5.6, "c": 0.0}, "change_of_polarisation_as_the_wall_passes_by_Berry_phases_µC_per_cm2": 99.7}, "in_PBEsol": {"lattice_Å": {"a": 5.228, "b": 5.093, "c": 5.017}, "tensile_stress_GPa": {"a": 1.6, "b": 5.4, "c": 0.0}, "change_of_polarisation_as_the_wall_passes_by_Berry_phases_µC_per_cm2": 104.4}, "band_edges": {"about": "On the k-mesh, with the potentials lined up in the middles of the domains.", "r²SCAN+rVV10": {"gap_of_a_single_domain_eV": 4.964, "gap_of_the_cell_with_walls_eV": 4.919, "shifts_of_its_valence_and_conduction_edges_eV": [0.05, 0.0]}, "HSE06": {"gap_of_a_single_domain_eV": 6.095, "gap_of_the_cell_with_walls_eV": 6.046, "shifts_of_its_valence_and_conduction_edges_eV": [0.05, 0.0]}}, "structure_in_r²SCAN+rVV10": {"about": "The atoms within 5.5 Å of the plane where the domains were joined, in Å.", "cell": [[5.019, 0.0, 0.0], [0.0, 5.231, 0.0], [-0.002, 0.0, 56.158]], "atoms": ["Hf 0.036 0.152 -5.195", "Hf 2.545 2.463 -5.195", "O 1.780 0.742 -4.147", "O 4.290 1.875 -4.146", "O 1.820 3.344 -3.526", "O 4.329 4.503 -3.526", "Hf 0.084 2.746 -2.497", "Hf 2.594 -0.130 -2.497", "O 1.342 1.511 -1.329", "O 3.851 1.105 -1.328", "O 1.251 4.176 -1.221", "O 3.760 3.672 -1.221", "Hf 0.007 0.049 0.007", "Hf 2.516 2.567 0.006", "O 1.182 1.105 1.341", "O 3.691 1.511 1.340", "O 1.272 3.672 1.233", "O 3.782 4.176 1.233", "Hf -0.071 2.746 2.509", "Hf 2.439 -0.130 2.510", "O 0.742 1.874 4.159", "O 3.252 0.742 4.159", "O 0.703 4.503 3.539", "O 3.213 3.344 3.539", "Hf -0.023 0.153 5.208", "Hf 2.487 2.464 5.208"]}, "run_times": ["r²SCAN+rVV10 relaxation of the unit cell in our DFT code, with starts or steps proposed by the learned potential PET-MAD, and its Berry phases, 2 runs (12 atoms): 73 to 248 s each on 8 vCPUs (AMD EPYC, Intel Xeon).", "r²SCAN+rVV10 relaxations and elastic bands of a clean wall in our DFT code, with starts or steps proposed by the learned potential PET-MAD and a rough term for long-range fields (132 atoms): 5,387 s on 16 vCPUs (AMD EPYC).", "r²SCAN+rVV10 single points in our DFT code, with a search for lower electronic states (132 atoms): 1,179 s on 16 vCPUs (AMD EPYC).", "LDA relaxation of the unit cell in our DFT code, with starts or steps proposed by the learned potential PET-MAD, and its Berry phases, 2 runs (12 atoms): 55 to 359 s each on 8 vCPUs (AMD EPYC, Intel Xeon).", "LDA single points in our DFT code, with a search for lower electronic states (132 atoms): 229 s on 16 vCPUs (AMD EPYC).", "HSE06 relaxation of the unit cell in our DFT code, with starts or steps proposed by the learned potential PET-MAD, 2 runs (12 atoms): 63 to 114 s each on 8 vCPUs (AMD EPYC, Intel Xeon).", "HSE06 single points in our DFT code, with a search for lower electronic states (132 atoms): 164 s on one H100.", "r²SCAN relaxation of the unit cell in our DFT code, with starts or steps proposed by the learned potential PET-MAD, and its Berry phases, 2 runs (12 atoms): 61 to 63 s each on 8 vCPUs (AMD EPYC).", "r²SCAN relaxations and elastic bands of a clean wall in our DFT code, with starts or steps proposed by the learned potential PET-MAD and a rough term for long-range fields (132 atoms): 6,824 s on 16 vCPUs (Intel Xeon).", "r²SCAN single points in our DFT code, with a search for lower electronic states (132 atoms): 2,078 s on 16 vCPUs (Intel Xeon).", "PBEsol relaxation of the unit cell in our DFT code, with starts or steps proposed by the learned potential PET-MAD, and its Berry phases, 2 runs (12 atoms): 63 to 92 s each on 8 vCPUs (AMD EPYC).", "PBEsol relaxations and elastic bands of a clean wall in our DFT code, with starts or steps proposed by the learned potential PET-MAD and a rough term for long-range fields (132 atoms): 13,570 s on 16 vCPUs (Intel Xeon).", "PBEsol single points in our DFT code, with a search for lower electronic states (132 atoms): 270 s on 16 vCPUs (AMD EPYC)."]}